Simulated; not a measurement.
{"formula": "Ag3IrF7", "space_group": "Cm", "property": "band gap", "method": {"name": "HSE06, without phonons or spin–orbit coupling", "program": "The DFT code (and the DFT code for the ground state's spin–orbit coupling)", "known_error": "In our one test on a magnet of a 4d or 5d metal HSE06's gap was about 2 eV wider than the measured one, and in 44 magnetic insulators of 3d metals it missed by 0.7 eV on average."}, "notes": ["The least direct gap is taken within one spin.", "HSE06's band edges were sought on its k-mesh, at points where the ground state's bands lie at or near their edges, and where its own levels pointed to a narrower gap. So a place that symmetry doesn't fix is usually taken from those bands, and is only rough.", "HSE06 with spin–orbit coupling isn't set up here for magnets.", "Spin–orbit coupling, which is left out, may change this gap.", "An atomic sphere holds only a third to three quarters of a 4d or 5d ion's spin.", "Coordinates of k are in the reciprocal axes of the conventional cell.", "The remaining notes are on the crystal's structure and ground state.", "The ground state's two gaps alone don't show whether spin–orbit coupling has inverted the bands.", "The magnetic orders were compared without spin–orbit coupling, which is strong on Ir, and can change which is lowest.", "r²SCAN can choose the wrong magnetic order, or give one to a crystal that really has none."], "caution": "The crystal's structure or ground state is in some doubt; see the notes after the results.", "values": {"band_gap_eV": 1.71, "gap_type": "indirect, but nearly direct", "valence_top_at": "near k = (0.8, 0, −0.08)", "conduction_bottom_at": "zone-boundary point k = (0, 1, 0)", "least_direct_gap_eV": 1.73, "least_direct_gap_at": "zone-boundary point k = (0, 1, 0)", "band_gap_with_spin_orbit_eV": null, "sizes_of_the_largest_moments_within_atomic_spheres_μB": {"Ir": 0.52}}, "structure": {"cell": {"a": 8.263, "b": 7.497, "c": 5.935, "beta": 119.94}, "sites": [["Ag", "2a", 0, 0, 0], ["Ag", "4b", 0.0219, 0.2313, 0.4138], ["Ir", "2a", 0.5185, 0, 0.9295], ["F", "2a", 0.0332, 0, 0.6497], ["F", "2a", 0.3961, 0, 0.1457], ["F", "2a", 0.6548, 0, 0.7325], ["F", "4b", 0.1757, 0.3124, 0.1609], ["F", "4b", 0.3649, 0.1863, 0.7011]], "relaxed_in": "r²SCAN", "starting_structure": "a calculated one from the Alexandria database"}, "ground_state": {"method": "r²SCAN", "program": "The DFT code, and the DFT code for spin–orbit coupling, in r²SCAN's locally collinear form", "energy_above_hull_meV_per_atom": 17, "band_gap_eV": 0.28, "band_gap_with_spin_orbit_eV": 0.48, "magnetic_order": "ferromagnetic", "kind_of_order_is_decided_in_this_method": false}, "notes_on_the_results": {"notes": ["At their nearest, the two edges' k-points lie 0.24 Å⁻¹ apart.", "Both edges belong to the minority spin.", "The remaining notes are on the crystal's structure and ground state.", "The magnetic order is undecided, since the lowest states are too close to rank with confidence.", "The gap depends on the order: in r²SCAN and on the same k-points, another state, with opposed spins and no net moment, has a gap that is 0.10 eV wider.", "Spin–orbit coupling takes the ground state's largest spin moment from 0.47 to 0.06 μB.", "The two runs' gaps are 0.48 eV with the coupling and 0.31 eV without it. The gap with the coupling is given as it stands, so its difference from the ground state's own gap includes the change of PAW data.", "With spin–orbit coupling, Ir's spin density can point many ways within each atom, and r²SCAN has no unique form for that. The run with it takes the locally collinear form, which follows the spin's direction at each point. The gap and Ir's spin can depend strongly on that choice, and on the code. The projected form, which is the DFT code's default and takes only the spin along one axis, tends to give narrower gaps, and the multicollinear form wider ones. None is known to be the most accurate."]}, "run_times": {"this_property": ["HSE06 single point with band energies, 2 runs (11 atoms, 48 k-points, spin-polarised): 48 s (bands at 9 k-points) and 49 s (bands at 5 k-points) on 16 vCPUs (AMD EPYC)."]}}